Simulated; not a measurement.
{"formula": "Mg6Pd5Pt", "space_group": "Cmmm", "property": "plasma frequency and Fermi velocity", "method": {"name": "r²SCAN", "program": "The DFT code and BoltzTraP2 26.3.1", "known_error": "In our tests on 28 metals, its plasma frequencies missed the measured ones by 13% in the median and were mostly too high, most of all in the magnets Fe and FeSn, at 1.7 and 2.6 times the measured."}, "notes": ["BoltzTraP2 interpolated the bands from 3381 irreducible k-points. The sums over the Fermi surface are at 300 K, without spin–orbit coupling. The plasma frequency is Drude's, unscreened. All electrons are taken to have one mean free path λ, which isn't calculated. Correlations that make electrons heavier are left out."], "structure": {"cell": {"a": 4.529, "b": 13.593, "c": 6.098}, "sites": [["Mg", "4k", 0, 0, 0.2517], ["Mg", "8n", 0, 0.3344, 0.2512], ["Pd", "2b", 0.5, 0, 0], ["Pd", "4i", 0, 0.1681, 0], ["Pd", "4j", 0, 0.168, 0.5], ["Pt", "2c", 0.5, 0, 0.5]], "relaxed_in": "r²SCAN", "starting_structure": "a calculated one from the Alexandria database"}, "values": {"plasma_frequency_eV": 6.4, "rms_fermi_velocity_1e5_m_per_s": 9.13, "resistivity_times_mean_free_path_1e-16_ohm_m2": 11.7, "lowest_plasma_frequency_eV": 5.12, "highest_plasma_frequency_eV": 7.04, "resistivity_times_mean_free_path_along_best_axis_1e-16_ohm_m2": 9.55, "resistivity_times_mean_free_path_along_worst_axis_1e-16_ohm_m2": 18.3}, "ground_state": {"method": "r²SCAN", "program": "dft", "energy_above_hull_meV_per_atom": 0, "magnetic_order": "none"}, "notes_on_the_results": {"notes": ["The plasma frequency is 7.04 eV along a, 6.86 along b and 5.12 along c, with a root mean square of 6.40. On their own k-mesh, these sums have 0.29 states per eV and atom at the Fermi level.", "The resistivity times λ is 9.55 × 10⁻¹⁶ Ω m² along a, 10.2 along b and 18.3 along c, with a harmonic mean of 11.7."]}, "run_times": {"this_property": ["r²SCAN single point with band energies, 13 runs (12 atoms, 240 k-points): from 10 s (bands at 80 k-points) to 28 s (bands at 846 k-points) on 16 vCPUs (AMD EPYC), summing to 4.2 min.", "BoltzTraP2, band interpolation and Boltzmann transport, 4 runs (12 atoms): from 13 s (7 bands, 80 irreducible k-points) to 19 s (8 bands, 1,283 irreducible k-points) on 4 vCPUs (AMD EPYC), summing to 66 s.", "BoltzTraP2, band interpolation and Boltzmann transport (12 atoms, 8 bands, 3,381 irreducible k-points): 41 s on 32 vCPUs (AMD EPYC).", "Together these used 93 vCPU-minutes."]}}